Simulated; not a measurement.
{"material": "Hf0.5Zr0.5O2 with Ce on 6.25% of the cation sites, as a (111) film at 0% biaxial strain", "series": ["Hf0.5Zr0.5O2 with 2 X on cation sites, in a cell of 32 formula units, as a (111) film at 0% strain: the element X changes", "Fluorite oxides with 2 Ce on cation sites, in a cell of 32 formula units, as a (111) film at 0% strain: the host changes", "Hf0.5Zr0.5O2 with n Ce on cation sites, in a cell of 32 formula units, as a (111) film at 0% strain: the number n changes", "Hf0.5Zr0.5O2 with 2 Ce on cation sites, in a cell of 32 formula units, as a (111) film: the strain changes"], "method": "Plane-wave PAW DFT in our DFT code, with static nuclei, in a neutral periodic cell of 32 formula units, Hf15Zr15Ce2O64. Structures were searched with the learned potential PET-MAD, which also proposed the steps, and relaxed on r²SCAN+rVV10's forces at the k-point (¼, ¼, ¼). Values in r²SCAN, PBEsol and LDA are each relaxed again in that functional, on its own lattice, and HSE06's are single points on the r²SCAN+rVV10 structures. Energies, gaps and charges are taken on four k-points that include Γ, after a search for lower electronic states, which also tries spin in the main method, and in the others if the gap is narrow. A gap is between the last filled and the first empty level there, a defect's included. The smooth cutoff is centred at 570 eV, or 510 eV in HSE06. The film is a bulk cell with no surfaces, whose plane is held at this strain from the same composition's stress-free polar phase (positive is tensile). It can stretch and shear out of that plane. The polar phase's long axis is a, its polar and spacer layers alternate along b, and its polar axis is c. Space groups are those of the pure oxides. The starting state was tested for a plateau by relaxing its atoms further, towards 0.001 eV/Å, and then its cell if they moved, and any fall of over 0.5 meV per formula unit was kept. The reversed states and any minimum on a route weren't tested so. The cations are in one fixed quasi-random arrangement. Coordinations are Hoppe's effective ones, with their weighted bond lengths. The dopants' and vacancies' sites aren't searched again in the reversed state, so it can differ in energy. Uniform reversal is a climbing elastic band on which the rows of anions along c are held in step, as is the ions' net shift along a and b. The atoms are otherwise free. A barrier is its top over the starting state. That top wasn't tested for a second unstable direction, so a lower way may lie beside it. The polarisation is half the charge that a reversal moves along c, by Berry phases. Those phases, and the images' and the reversed state's energies, are at (¼, ¼, ¼). The steepest slope is the field along c at which the band's own path would run downhill throughout. Nothing is relaxed in a field, so it only estimates the intrinsic coercive field. Real films switch by nuclei and moving walls, at lower fields. The free path holds no atoms, and its barrier depends on the cell's size. It was searched with PET-MAD, on which its way between the saddles rests. The other methods have only the saddle that is highest in the main one.", "known_errors": ["The checks against measurements give mean differences, for r²SCAN+rVV10 unless another method is named. Our marks were set beforehand. A value's is in brackets, and changes between compositions or stresses have to be within 50% of their size, with 80% going the right way.", "The polarisation by the tetragonal route, against spontaneous ones inferred from Y-doped HfO2 films: 12% off on 3 values (mark 20%). This met our marks.", "That polarisation, against √3 times the remanent one of (111) HfO2 films with Ce, Y or Zr: 2.1 times as large on 5 values (mark 20%); the changes are 46% off; 2 of 2 go the right way. This missed our marks. A remanent value counts only the part of a film that is polar and switches.", "The steepest slope of a uniform reversal's energy against its polarisation, on the route where it's least, against the coercive fields along c of (111) HfO2 films with Ce, Y or Zr: 7.7 times as large on 5 values (mark 50%). This missed our marks. Films switch by nuclei and moving walls.", "Barriers have no measured values. Other dopants weren't checked, nor the effects of vacancies or strain.", "VASP's r²SCAN+rVV10 differs by 4% on 22 barriers (of 74 meV per formula unit on average).", "In undoped crystals, on 24 barriers (of 106 meV per formula unit on average), the differences from the RPA are 5% for r²SCAN+rVV10, 7% for r²SCAN, 5% for PBEsol, 9% for LDA and 12% for HSE06.", "The free path is searched twice, the second time harder, and the lower sound one is kept. ", "Our DFT code warns that the Berry phases' mesh is coarse, but 2×2×4 k-points changed 15 polarisations by 0.3% at most.", "Another quasi-random arrangement of the dopants changed 48 uniform barriers by 11% on average, and 37 meV per formula unit at most."], "starting_state": {"r²SCAN+rVV10": {"a_b_c_A": [5.265, 5.072, 5.095], "angles_deg": [89.9, 90.0, 90.0], "volume_per_cation_site_A3": 34.02, "by_element": {"Ce": {"coordination": 6.7, "bond_A": 2.264, "bader_charge_e": 2.41}, "Hf": {"coordination": 6.8, "bond_A": 2.136, "bader_charge_e": 2.73}, "Zr": {"coordination": 6.7, "bond_A": 2.148, "bader_charge_e": 2.69}, "O": {"coordination": 3.4, "bond_A": 2.146, "bader_charge_e": -1.35}}, "mean_anion_shifts_from_fluorite_A": {"tetragonal_along_a": 0.35, "polar_along_c": 0.279, "antipolar_along_c": 0.277}, "mean_stress_in_the_plane_GPa": 0.3}, "gap_eV": {"r²SCAN+rVV10": 2.37, "HSE06": 3.99}}, "uniform_reversal": {"by the tetragonal structure": {"motion": "The threefold oxygens go back through their fluorite sites, and the same layers end polar.", "barrier_meV_per_formula_unit": {"r²SCAN+rVV10": 52.1, "r²SCAN": 51.3, "PBEsol": 48.1, "LDA": 45.0, "HSE06": 49.8}, "polarisation_uC_per_cm2": {"r²SCAN+rVV10": 51.5, "r²SCAN": 49.4, "PBEsol": 51.8, "LDA": 53.7}, "steepest_slope_as_a_field_there_and_back_MV_per_cm": {"r²SCAN+rVV10": [12.2, 12.3], "r²SCAN": [11.9, 11.9], "PBEsol": [11.5, 11.5], "LDA": [11.4, 11.6]}, "reversed_state's_energy_meV_per_formula_unit": {"r²SCAN+rVV10": 3.0, "r²SCAN": 3.0, "PBEsol": 2.8, "LDA": 2.8}, "r²SCAN+rVV10": {"tetragonal_minimum": "yes", "polarisation_normal_to_the_film_uC_per_cm2": 30.0, "anions'_mean_travel_against_the_cations_A": 0.56, "effective_charge_of_an_anion_over_that_travel_e": -1.95, "images": {"charge_switched_uC_per_cm2": [0.0, 6.9, 13.6, 21.3, 31.4, 39.4, 51.7, 64.3, 73.0, 81.9, 89.3, 96.1, 102.9], "energy_meV_per_formula_unit": [0.0, 7.0, 23.3, 41.0, 49.9, 47.0, 42.8, 48.1, 52.0, 44.1, 27.0, 10.5, 3.0], "largest_force_left_eV_per_A": 0.03}}, "top": {"r²SCAN+rVV10": {"a_b_c_A": [5.242, 5.084, 5.093], "angles_deg": [89.8, 90.3, 90.1], "volume_per_cation_site_A3": 33.93, "by_element": {"Ce": {"coordination": 7.3, "bond_A": 2.282, "bader_charge_e": 2.42}, "Hf": {"coordination": 6.3, "bond_A": 2.123, "bader_charge_e": 2.73}, "Zr": {"coordination": 6.4, "bond_A": 2.141, "bader_charge_e": 2.69}, "O": {"coordination": 3.2, "bond_A": 2.14, "bader_charge_e": -1.35}}, "mean_anion_shifts_from_fluorite_A": {"tetragonal_along_a": 0.291, "polar_along_c": -0.109, "antipolar_along_c": -0.077}, "mean_stress_in_the_plane_GPa": -0.9}, "gap_eV": {"r²SCAN+rVV10": 2.64, "HSE06": 4.2}}}, "with the layers changing roles": {"motion": "The spacer layers turn polar as the polar ones turn into spacers. Halfway is the Pbcn structure, or the tetragonal one where the antipolar shift vanishes.", "barrier_meV_per_formula_unit": {"r²SCAN+rVV10": 50.7, "r²SCAN": 50.6, "PBEsol": 46.8, "LDA": 42.7, "HSE06": 48.6}, "polarisation_uC_per_cm2": {"r²SCAN+rVV10": 51.2, "r²SCAN": 49.2, "PBEsol": 51.5, "LDA": 53.4}, "steepest_slope_as_a_field_there_and_back_MV_per_cm": {"r²SCAN+rVV10": [12.4, 12.3], "r²SCAN": [12.2, 11.4], "PBEsol": [12.2, 12.0], "LDA": [12.0, 11.9]}, "reversed_state's_energy_meV_per_formula_unit": {"r²SCAN+rVV10": -0.3, "r²SCAN": -0.3, "PBEsol": -0.3, "LDA": -0.3}, "antipolar_shift_near_halfway_A": {"r²SCAN+rVV10": 0.01, "r²SCAN": 0.0, "PBEsol": 0.0, "LDA": 0.0}, "r²SCAN+rVV10": {"polarisation_normal_to_the_film_uC_per_cm2": 29.9, "anions'_mean_travel_against_the_cations_A": 0.557, "effective_charge_of_an_anion_over_that_travel_e": -1.95, "images": {"charge_switched_uC_per_cm2": [0.0, 5.8, 11.5, 17.4, 23.8, 31.0, 40.4, 50.3, 62.8, 71.1, 78.4, 85.0, 90.9, 96.7, 102.5], "energy_meV_per_formula_unit": [0.0, 5.2, 18.0, 33.5, 45.9, 50.7, 48.1, 44.5, 47.7, 50.3, 45.4, 33.1, 17.7, 4.8, -0.3], "largest_force_left_eV_per_A": 0.06}}, "top": {"r²SCAN+rVV10": {"a_b_c_A": [5.236, 5.094, 5.097], "angles_deg": [89.6, 90.3, 90.1], "volume_per_cation_site_A3": 33.98, "by_element": {"Ce": {"coordination": 7.3, "bond_A": 2.284, "bader_charge_e": 2.42}, "Hf": {"coordination": 6.4, "bond_A": 2.129, "bader_charge_e": 2.73}, "Zr": {"coordination": 6.4, "bond_A": 2.142, "bader_charge_e": 2.69}, "O": {"coordination": 3.2, "bond_A": 2.143, "bader_charge_e": -1.35}}, "mean_anion_shifts_from_fluorite_A": {"tetragonal_along_a": 0.288, "polar_along_c": 0.102, "antipolar_along_c": 0.071}, "mean_stress_in_the_plane_GPa": 0.0}, "gap_eV": {"r²SCAN+rVV10": 2.63, "HSE06": 4.17}}}, "across the cation planes": {"motion": "The threefold oxygens go on through a plane of cations, by the Pbcm structure. That moves charge the opposite way to the other two routes.", "barrier_meV_per_formula_unit": {"r²SCAN+rVV10": 149.4, "r²SCAN": 161.4, "PBEsol": 152.8, "LDA": 151.9, "HSE06": 179.6}, "polarisation_uC_per_cm2": {"r²SCAN+rVV10": 68.5, "r²SCAN": 70.0, "PBEsol": 68.6, "LDA": 68.5}, "steepest_slope_as_a_field_there_and_back_MV_per_cm": {"r²SCAN+rVV10": [15.3, 15.5], "r²SCAN": [16.0, 16.2], "PBEsol": [15.9, 16.1], "LDA": [16.7, 17.0]}, "reversed_state's_energy_meV_per_formula_unit": {"r²SCAN+rVV10": 0.0, "r²SCAN": 0.0, "PBEsol": 0.0, "LDA": 0.0}, "r²SCAN+rVV10": {"polarisation_normal_to_the_film_uC_per_cm2": 39.9, "anions'_mean_travel_against_the_cations_A": 0.713, "effective_charge_of_an_anion_over_that_travel_e": -2.04, "images": {"charge_switched_uC_per_cm2": [0.0, 7.9, 18.8, 33.2, 50.1, 68.8, 86.6, 103.2, 117.7, 128.9, 137.0], "energy_meV_per_formula_unit": [0.0, 8.8, 37.6, 84.1, 130.0, 149.1, 131.3, 87.5, 40.2, 9.4, 0.0], "largest_force_left_eV_per_A": 0.04}}, "top": {"r²SCAN+rVV10": {"a_b_c_A": [5.304, 5.017, 5.023], "angles_deg": [91.4, 90.4, 90.2], "volume_per_cation_site_A3": 33.41, "by_element": {"Ce": {"coordination": 6.5, "bond_A": 2.268, "bader_charge_e": 2.4}, "Hf": {"coordination": 6.1, "bond_A": 2.116, "bader_charge_e": 2.72}, "Zr": {"coordination": 6.1, "bond_A": 2.13, "bader_charge_e": 2.67}, "O": {"coordination": 3.0, "bond_A": 2.116, "bader_charge_e": -1.34}}, "mean_anion_shifts_from_fluorite_A": {"tetragonal_along_a": 0.369, "polar_along_c": 0.628, "antipolar_along_c": 0.628}, "mean_stress_in_the_plane_GPa": 1.6}, "gap_eV": {"r²SCAN+rVV10": 2.39, "HSE06": 3.96}}}}, "easiest_uniform_route": {"r²SCAN+rVV10": "with the layers changing roles or by the tetragonal structure (within 2 meV)", "r²SCAN": "with the layers changing roles or by the tetragonal structure (within 2 meV)", "PBEsol": "with the layers changing roles or by the tetragonal structure (within 2 meV)", "LDA": "with the layers changing roles", "HSE06": "with the layers changing roles or by the tetragonal structure (within 2 meV)"}, "lowest_free_path_found": {"search": "PET-MAD relaxed 14 paths, towards 3 reversed states. The one that was kept, by its r²SCAN+rVV10 top, began as the route with the layers changing roles, taken as a moving front. It has 2 high summits in PET-MAD, of which r²SCAN+rVV10 refined 1.", "barrier_meV_per_formula_unit": {"r²SCAN+rVV10": 48.1, "r²SCAN": 48.6, "PBEsol": 44.3, "LDA": 39.3, "HSE06": 47.1}, "r²SCAN+rVV10": {"barrier_eV_per_cell": 1.54, "barrier_over_the_lowest_uniform_one": 0.95, "rows_of_oxygen_at_the_top": {"under a fifth of the way": 8, "on their way": 6, "over four fifths of the way": 2}}, "top": {"r²SCAN+rVV10": {"a_b_c_A": [5.231, 5.099, 5.104], "angles_deg": [89.5, 90.3, 90.1], "volume_per_cation_site_A3": 34.03, "by_element": {"Ce": {"coordination": 7.4, "bond_A": 2.292, "bader_charge_e": 2.42}, "Hf": {"coordination": 6.4, "bond_A": 2.129, "bader_charge_e": 2.73}, "Zr": {"coordination": 6.4, "bond_A": 2.146, "bader_charge_e": 2.69}, "O": {"coordination": 3.2, "bond_A": 2.145, "bader_charge_e": -1.35}}, "mean_anion_shifts_from_fluorite_A": {"tetragonal_along_a": 0.287, "polar_along_c": 0.098, "antipolar_along_c": 0.068}, "mean_stress_in_the_plane_GPa": 0.8}, "gap_eV": {"r²SCAN+rVV10": 2.56, "HSE06": 4.1}}}, "changes": {"from": "Hf0.5Zr0.5O2 with Ce on 6.25% of the cation sites, stress-free", "the barrier to uniform reversal by the tetragonal structure, in meV per formula unit": {"r²SCAN+rVV10": 0.9, "r²SCAN": 0.4, "PBEsol": 0.8, "LDA": 1.2, "HSE06": 0.9, "methods_agree_on_the_sign": "too close to tell"}, "the barrier to uniform reversal with the layers changing roles, in meV per formula unit": "Not compared, as the two cases' bands pass by different structures halfway.", "the barrier to uniform reversal across the cation planes, in meV per formula unit": {"r²SCAN+rVV10": 3.8, "r²SCAN": 2.8, "PBEsol": 3.5, "LDA": 6.5, "HSE06": 1.9, "methods_agree_on_the_sign": "too close to tell"}, "the barrier on the lowest free path found, in meV per formula unit": {"r²SCAN+rVV10": -1.6, "r²SCAN": -0.8, "PBEsol": -1.2, "LDA": -2.2, "HSE06": -0.2, "methods_agree_on_the_sign": "too close to tell", "note": "The two paths lead to different reversed states, by different routes, which the methods can rank differently. The two paths differ in kind, as only one has its rows in step at its top."}, "the polarisation that reverses by the tetragonal structure, in μC/cm²": {"r²SCAN+rVV10": -0.1, "r²SCAN": -0.1, "PBEsol": 0.0, "LDA": -0.1, "methods_agree_on_the_sign": "too close to tell"}, "the polarisation that reverses across the cation planes, in μC/cm²": {"r²SCAN+rVV10": 0.1, "r²SCAN": 0.1, "PBEsol": 0.0, "LDA": 0.0, "methods_agree_on_the_sign": "too close to tell"}}, "r²SCAN+rVV10_structure_at_the_top_with_the_layers_changing_roles": {"cell_A": [[10.471, 0.054, 0.012], [-0.069, 10.188, 0.012], [-0.069, 0.054, 10.194]], "fractional_positions": {"Ce": "0.0023 0.0002 0.0170; 0.2499 0.5000 0.2654", "Hf": "0.0048 0.0031 0.5109; 0.9904 0.2475 0.7596; 0.0052 0.5048 0.5132; 0.9922 0.7445 0.2614; 0.2557 0.2442 0.5119; 0.2572 0.7504 0.5150; 0.4960 0.2497 0.2597; 0.4922 0.2491 0.7600; 0.5045 0.5015 0.0096; 0.5076 0.5081 0.5104; 0.4987 0.7526 0.2606; 0.7433 0.0018 0.7593; 0.7549 0.2515 0.0110; 0.7530 0.2479 0.5105; 0.7544 0.7463 0.0084", "Zr": "0.9941 0.2524 0.2691; 0.0023 0.5016 0.0108; 0.9956 0.7475 0.7600; 0.2505 0.9991 0.2655; 0.2435 0.0037 0.7605; 0.2543 0.2461 0.0090; 0.2444 0.5008 0.7631; 0.2566 0.7471 0.0125; 0.5056 0.0047 0.0104; 0.5064 0.0055 0.5109; 0.4945 0.7502 0.7636; 0.7450 0.0056 0.2606; 0.7440 0.5037 0.2609; 0.7434 0.5012 0.7604; 0.7571 0.7488 0.5098", "O": "0.1522 0.1302 0.1420; 0.1020 0.1301 0.3892; 0.1458 0.1327 0.6363; 0.1074 0.1370 0.8827; 0.0909 0.3791 0.1505; 0.1469 0.3787 0.4119; 0.0830 0.3915 0.6605; 0.1600 0.3891 0.9083; 0.1403 0.6334 0.1337; 0.1036 0.6357 0.3926; 0.1495 0.6325 0.6373; 0.0997 0.6282 0.8857; 0.1011 0.8794 0.1652; 0.1641 0.8920 0.4144; 0.0888 0.8880 0.6546; 0.1578 0.8794 0.8980; 0.4011 0.1154 0.1421; 0.3549 0.1260 0.3881; 0.3965 0.1181 0.6384; 0.3533 0.1193 0.8882; 0.3522 0.3590 0.1451; 0.4059 0.3706 0.4020; 0.3342 0.3589 0.6549; 0.4086 0.3678 0.8978; 0.4030 0.6224 0.1368; 0.3628 0.6307 0.3954; 0.3998 0.6159 0.6424; 0.3517 0.6193 0.8907; 0.3453 0.8618 0.1546; 0.4102 0.8728 0.3994; 0.3408 0.8634 0.6554; 0.4077 0.8660 0.9043; 0.6467 0.1380 0.1405; 0.6040 0.1340 0.3894; 0.6469 0.1337 0.6400; 0.6009 0.1351 0.8893; 0.5925 0.3897 0.1530; 0.6553 0.3860 0.4029; 0.5857 0.3870 0.6522; 0.6567 0.3879 0.9040; 0.6482 0.6373 0.1418; 0.6060 0.6336 0.3891; 0.6480 0.6323 0.6387; 0.6019 0.6335 0.8922; 0.5943 0.8902 0.1535; 0.6598 0.8864 0.4017; 0.5906 0.8879 0.6532; 0.6569 0.8865 0.9019; 0.8904 0.1286 0.1466; 0.8519 0.1186 0.3942; 0.8972 0.1168 0.6400; 0.8469 0.1214 0.8866; 0.8414 0.3715 0.1498; 0.9029 0.3677 0.4058; 0.8354 0.3607 0.6550; 0.9084 0.3603 0.9036; 0.8954 0.6219 0.1379; 0.8559 0.6198 0.3884; 0.8976 0.6176 0.6389; 0.8492 0.6133 0.8914; 0.8440 0.8671 0.1510; 0.9121 0.8646 0.4018; 0.8393 0.8661 0.6508; 0.8995 0.8565 0.8972"}}, "run_times": ["tighter r²SCAN+rVV10 relaxations of the phases in our DFT code, 6 runs (96 atoms): 78 to 128 s each on 8 vCPUs (AMD EPYC, Intel Xeon).", "one route's r²SCAN+rVV10 relaxations and elastic bands in our DFT code, with starts and steps from PET-MAD, 3 runs (96 atoms): 1,002 to 1,934 s each on 8 vCPUs (AMD EPYC, Intel Xeon).", "a search for paths with PET-MAD, and its r²SCAN+rVV10 saddles in our DFT code, 2 runs (96 atoms): 680 to 2,025 s each on 16 vCPUs (Intel Xeon).", "r²SCAN+rVV10 single points in our DFT code, with a search for lower electronic states and Bader charges (96 atoms): 1,884 s on 8 vCPUs (AMD EPYC).", "the phases, bands and saddle relaxed again in r²SCAN, in our DFT code, with steps from PET-MAD (96 atoms): 2,299 s on 8 vCPUs (AMD EPYC).", "tighter r²SCAN relaxations of the phases in our DFT code (96 atoms): 269 s on 8 vCPUs (AMD EPYC).", "r²SCAN single points in our DFT code, with a search for lower electronic states (96 atoms): 760 s on 8 vCPUs (AMD EPYC).", "the phases, bands and saddle relaxed again in PBEsol, in our DFT code, with steps from PET-MAD (96 atoms): 2,092 s on 8 vCPUs (Intel Xeon).", "tighter PBEsol relaxations of the phases in our DFT code (96 atoms): 354 s on 8 vCPUs (AMD EPYC).", "PBEsol single points in our DFT code, with a search for lower electronic states (96 atoms): 504 s on 8 vCPUs (AMD EPYC).", "the phases, bands and saddle relaxed again in LDA, in our DFT code, with steps from PET-MAD (96 atoms): 1,295 s on 8 vCPUs (AMD EPYC).", "tighter LDA relaxations of the phases in our DFT code (96 atoms): 470 s on 8 vCPUs (Intel Xeon).", "LDA single points in our DFT code, with a search for lower electronic states (96 atoms): 320 s on 8 vCPUs (AMD EPYC).", "HSE06 single points in our DFT code, with a search for lower electronic states (96 atoms): 6,580 s on 16 vCPUs (Intel Xeon).", "r²SCAN+rVV10 single points in our DFT code, with a search for lower electronic states and Berry phases (96 atoms): 2,867 s on 8 vCPUs (AMD EPYC).", "r²SCAN single points in our DFT code, with a search for lower electronic states and Berry phases (96 atoms): 3,108 s on 8 vCPUs (AMD EPYC).", "PBEsol single points in our DFT code, with a search for lower electronic states and Berry phases (96 atoms): 2,162 s on 8 vCPUs (Intel Xeon).", "LDA single points in our DFT code, with a search for lower electronic states and Berry phases (96 atoms): 1,953 s on 8 vCPUs (Intel Xeon)."]}